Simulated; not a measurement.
{"formula": "Sc3Ni2Ga3", "space_group": "P-62m", "property": "relaxed structure and formation energy", "method": {"name": "r²SCAN", "program": "dft", "known_error": "On alloys and other crystals with few anions or none in our tests, it missed measured formation enthalpies by 0.05 eV per atom and volumes by 1.5% on average. Its competing phases and elements may have used any of our builds. Put on one zero, their energies agreed within 0.13 meV per atom in nine of ten, but about one magnetic run in fifty ended in another state."}, "notes": ["A learned potential took the relaxation's first steps, and DFT finished it. No distortion of lower symmetry was looked for, except any that an order of spins or orbitals brings, so the crystal may be unstable against one.", "The hull is built from a list of measured and predicted phases of these elements, in the same method. Most of those were relaxed by a learned potential and then loosely by DFT, which in a few left the potential's cell as it was.", "In our tests the cohesive energies of 22 transition metals missed by 0.4 eV per atom on average, and a compound carries its elements' errors in proportion.", "The states at the Fermi level are averaged over about 0.1 eV.", "The formation energy is relative to hcp Sc (ferromagnetic in r²SCAN, unlike the real metal; the moments lower that metal by about 40 meV per Sc atom), ferromagnetic fcc Ni and α-Ga.", "Our list of phases has no other structure of this formula, so none was compared."], "values": {"formation_energy_eV_per_atom": -0.606, "energy_above_hull_meV_per_atom": 77, "cohesive_energy_eV_per_atom": 4.34, "band_gap_eV": 0.0, "states_at_fermi_level_per_eV_per_atom": 0.61, "unenhanced_sommerfeld_coefficient_mJ_per_K2_per_mol_of_atoms": 1.43, "density_g_per_cm3": 5.78, "volume_Å3_per_atom": 16.58, "magnetic_order": "none", "dimensions_of_bonding": 3, "is_polar": false, "nearest_neighbours_Å": {"Ni–Ga": 2.64, "Sc–Ni": 2.64}, "neighbours": {"Sc": "4 Ni at 2.64 Å, 6 Ga (2 at 2.88 and 4 at 2.95 Å) and 2 Sc at 3.32 Å", "Ni": "6 Sc at 2.64 Å and 3 Ga at 2.64 Å", "Ga": "2 Ni at 2.64 Å, 4 Ga (2 at 2.82 and 2 at 3.32 Å) and 6 Sc (2 at 2.88 and 4 at 2.95 Å)"}, "shortest_distances_of_other_pairs_Å": {"Ni–Ni": 3.32}, "lowest_mixture_of_other_formulas": [{"formula": "ScNiGa", "space_group": "Pnma", "share_of_atoms": 0.542, "formation_energy_eV_per_atom": -0.68, "structure_is_by_analogy": true}, {"formula": "Sc11Ni4Ga9", "space_group": "Cmmm", "share_of_atoms": 0.333, "formation_energy_eV_per_atom": -0.674, "structure_is_from": "Alexandria"}, {"formula": "Sc3NiGa5", "space_group": "P-62m", "share_of_atoms": 0.125, "formation_energy_eV_per_atom": -0.721, "structure_is_by_analogy": true}], "energy_above_that_mixture_meV_per_atom": 77}, "structure": {"cell": {"a": 6.791, "c": 3.32}, "sites": [["Sc", "3f", 0.413, 0, 0], ["Ni", "2d", "1/3", "2/3", 0.5], ["Ga", "3g", 0.7603, 0, 0.5]], "relaxed_in": "r²SCAN", "before_relaxation": {"source": "a guess, made by putting other elements into a known structure and scaling its cell", "space_group": "P-62m", "cell": {"a": 7.02, "c": 3.281}, "sites": [["Sc", "3f", 0.4195, 0, 0], ["Ni", "2d", "1/3", "2/3", 0.5], ["Ga", "3g", 0.7586, 0, 0.5]]}}, "notes_on_the_results": {"notes": ["No lower state came from starting with parallel or opposed spins."]}, "run_times": {"relaxation_and_ground_state": ["The learned potential PET-OMat, first guess at the structure, which DFT may not use (8 atoms): 10 s on 4 vCPUs (AMD EPYC).", "r²SCAN single point, 11 runs: from 7 s (8 atoms, 275 k-points, light settings) to 26 s (16 atoms, 150 k-points, spin-polarised, light settings) on 4 vCPUs (AMD EPYC), summing to 2.6 min.", "r²SCAN single point, 3 runs (16 atoms, spin-polarised, light settings): from 26 s to 32 s (both of those: 198 k-points) on 16 vCPUs (AMD EPYC), summing to 86 s.", "r²SCAN relaxation (8 atoms, 396 k-points, 5 steps): 23 s on 4 vCPUs (AMD EPYC).", "r²SCAN relaxation (8 atoms, 960 k-points, 5 steps): 15 s on 16 vCPUs (AMD EPYC).", "r²SCAN single point with band energies (8 atoms, 432 k-points, bands at 162 k-points): 20 s on 4 vCPUs (AMD EPYC).", "Together these used 41 vCPU-minutes."]}}